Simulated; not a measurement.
{"material": "amorphous B₃₈Al₃₂Si₃₀ oxide", "family": "silicate glasses and oxynitrides", "design": {"base": "Al", "second": "Si", "second_percent": 30, "third": "B", "third_percent": 38, "fourth": null, "fourth_percent": 0, "nitrogen": 0}, "nominal_atomic_percent": {"Al": 12.08, "B": 14.34, "O": 62.26, "Si": 11.32}, "method": "One cell of this glass, which learned potentials quenched from the melt and DFT then relaxed. One cell's values scatter about the glass's. Springs kept the hot anions from pairing. So fast a quench leaves more disorder than a real glass has, and the composition may really crystallise or unmix. VASP then calculated the cells in r²SCAN+rVV10 at one k-point, without spin. A cell counts as relaxed if no force is over 0.15 eV/Å. A learned potential proposes how the ions follow a strain or a field, and directions in which it slides are pinned. That can leave one cell's modulus a fifth too high. The moduli are Voigt's averages, an upper bound. Neighbours are counted within 1.32 times the cation's usual distance to its three nearest anions, and their means are over the cations. The mean bond length averages each kind of bond's median. The formation energy is from the elements' crystals and molecules, whose runs had their own cutoff and k-meshes, with no correction. The electrons' responses are plain r²SCAN's. The spectrum is of independent electrons on a finer mesh, with the empty bands raised by HSE06's shift. Tauc's line is fitted where α is 30,000 to 200,000 per cm, and no gap is given where it ends well below the cells' lowest transitions. The index is at 633 nm, from ε∞ in a finite field, with that spectrum's dispersion.", "check_against_measurements": {"summary": "Against measurements on dense films and bulk glasses of oxides and oxynitrides, this method's mean error, and its root-mean-square error in a change, were: density 1% low and 5% (45 cases); Young's modulus 18% low and 21% (29 cases); index 1% high and 3% (34 cases); dielectric constant κ 3% low and 37% (76 cases); Tauc gap 13% low and 23% (31 cases, and 1 with no value). Over amorphous materials of all sorts, they were 1% high and 2% for 50 bond lengths, and 1% high and 13% for 53 coordination numbers. No formation energy or thermal conductivity was compared.", "properties": {"density": {"bar": "met", "least_change_taken_as_resolved": "12%"}, "Young's modulus": {"bar": "missed, with an error in a change of 21% (23% among films), against a bar of 11% and 64% for predicting no change", "least_change_taken_as_resolved": "26%"}, "refractive index": {"bar": "missed, with an error in a change of 4.1% among films, against a bar of 3.5% and 19% for predicting no change", "least_change_taken_as_resolved": "7%"}, "dielectric constant κ": {"bar": "missed, with an error in a change of 37% (45% among films), against a bar of 15% and 90% for predicting no change", "least_change_taken_as_resolved": "57%"}, "Tauc gap": {"bar": "missed, with an error in a change of 23%, against a bar of 9% and 39% for predicting no change", "least_change_taken_as_resolved": "26%"}, "mean bond length": {"bar": "missed, with an error in a change of 2.7% among films, against a bar of 2% and 22% for predicting no change", "least_change_taken_as_resolved": "4%"}, "mean coordination number": {"bar": "missed, with an error in a change of 13% (15% among films), against a bar of 10% and 69% for predicting no change", "least_change_taken_as_resolved": "17%"}}}, "atoms_in_the_cell": {"Al": 11, "B": 15, "O": 61, "Si": 11}, "density_g_per_cm3": 2.272, "youngs_modulus_gpa": 55.455, "mean_coordination": 3.676, "mean_bond_length_angstrom": 1.594, "formation_energy_ev_per_atom": -2.839, "bulk_modulus_gpa": 38.858, "shear_modulus_gpa": 21.969, "failures": [], "structure_from_the_learned_potential": {"cubic_cell_side_angstrom": 10.859, "positions_angstrom": {"Al": [[1.663, 9.426, 5.831], [2.47, 6.51, 9.048], [1.836, 3.659, 10.067], [4.471, 3.614, 4.74], [10.553, 2.082, 3.713], [4.304, 0.431, 3.598], [10.297, 5.504, 9.755], [9.004, 2.061, 1.519], [3.327, 8.044, 3.977], [7.151, 10.262, 7.013], [9.384, 0.043, 8.191]], "B": [[5.762, 8.638, 3.056], [1.841, 7.07, 2.081], [2.417, 1.84, 3.712], [4.091, 8.645, 10.022], [5.924, 7.026, 9.272], [5.658, 1.454, 6.01], [4.054, 2.405, 0.159], [2.843, 3.346, 7.261], [0.792, 8.978, 2.962], [8.914, 0.272, 5.238], [7.265, 9.912, 9.966], [10.45, 5.648, 5.599], [0.351, 0.224, 1.745], [4.996, 10.835, 10.807], [0.451, 5.229, 1.359]], "O": [[9.165, 3.147, 3.026], [0.744, 8.405, 6.842], [0.13, 10.141, 2.698], [10.722, 10.558, 9.181], [0.925, 5.362, 5.623], [5.633, 2.704, 5.609], [9.146, 1.726, 8.334], [1.019, 0.034, 0.591], [2.727, 2.636, 0.275], [3.053, 7.528, 2.323], [2.838, 6.396, 7.383], [3.003, 5.222, 10.25], [6.002, 9.102, 6.46], [10.652, 1.474, 2.006], [8.184, 0.625, 1.878], [9.904, 6.405, 6.6], [7.827, 10.838, 4.467], [6.324, 10.686, 10.513], [3.131, 6.484, 4.767], [0.61, 6.542, 8.83], [4.576, 1.179, 0.395], [3.21, 4.163, 6.102], [9.206, 6.579, 10.492], [2.535, 0.501, 3.401], [5.827, 0.852, 2.935], [5.733, 7.276, 3.173], [7.754, 10.215, 8.683], [4.608, 9.324, 3.467], [3.405, 8.962, 5.667], [9.491, 8.2, 8.437], [10.12, 5.272, 1.993], [7.57, 5.338, 2.747], [9.916, 1.083, 4.941], [8.881, 10.466, 6.496], [1.51, 8.858, 4.142], [0.732, 7.924, 2.116], [1.692, 0.122, 6.579], [2.119, 3.81, 8.287], [5.327, 5.82, 9.474], [7.939, 8.9, 10.584], [1.309, 2.564, 3.976], [7.207, 7.061, 8.825], [8.885, 2.752, 10.841], [2.302, 0.676, 9.189], [2.96, 7.972, 9.806], [4.906, 3.436, 10.645], [6.461, 0.962, 6.941], [3.683, 2.389, 3.787], [6.869, 9.29, 2.641], [3.318, 2.075, 7.184], [0.406, 2.25, 9.874], [4.762, 0.397, 5.395], [4.021, 10.422, 7.715], [1.603, 5.744, 1.812], [5.27, 5.584, 1.224], [9.796, 4.202, 8.79], [4.09, 9.819, 10.729], [0.502, 4.671, 0.063], [9.614, 5.192, 4.593], [5.212, 4.799, 3.778], [5.329, 8.226, 9.531]], "Si": [[10.662, 7.424, 7.625], [7.177, 0.014, 2.936], [9.659, 2.745, 9.425], [4.598, 9.839, 6.318], [5.943, 5.718, 2.722], [2.771, 0.613, 7.66], [2.488, 5.727, 5.986], [4.615, 5.029, 10.699], [9.052, 4.819, 3.122], [0.895, 0.635, 9.953], [8.471, 7.689, 9.625]]}}, "structure_relaxed_by_dft": {"cubic_cell_side_angstrom": 10.842, "positions_angstrom": {"Al": [[1.654, 9.424, 5.808], [2.459, 6.509, 9.032], [1.83, 3.655, 10.049], [4.464, 3.611, 4.738], [10.528, 2.091, 3.721], [4.292, 0.44, 3.59], [10.277, 5.492, 9.732], [8.991, 2.064, 1.517], [3.325, 8.034, 3.968], [7.145, 10.208, 7.006], [9.371, 0.018, 8.181]], "B": [[5.748, 8.63, 3.043], [1.845, 7.038, 2.076], [2.404, 1.844, 3.706], [4.074, 8.647, 10.01], [5.911, 7.033, 9.246], [5.657, 1.443, 5.997], [4.04, 2.41, 0.185], [2.85, 3.339, 7.256], [0.779, 8.949, 2.945], [8.908, 0.255, 5.228], [7.246, 9.904, 9.966], [10.441, 5.656, 5.587], [0.356, 0.226, 1.755], [4.98, 10.827, 10.824], [0.454, 5.204, 1.358]], "O": [[9.139, 3.14, 3.03], [0.753, 8.409, 6.838], [0.112, 10.112, 2.689], [10.71, 10.532, 9.177], [0.934, 5.369, 5.614], [5.622, 2.697, 5.603], [9.134, 1.705, 8.307], [1.033, 0.049, 0.603], [2.711, 2.646, 0.292], [3.054, 7.513, 2.316], [2.848, 6.386, 7.374], [2.994, 5.225, 10.23], [5.987, 9.066, 6.438], [10.633, 1.477, 2.017], [8.175, 0.621, 1.855], [9.891, 6.42, 6.582], [7.826, 10.804, 4.449], [6.302, 10.684, 10.501], [3.156, 6.474, 4.757], [0.607, 6.528, 8.808], [4.561, 1.185, 0.441], [3.21, 4.155, 6.093], [9.191, 6.565, 10.476], [2.517, 0.501, 3.387], [5.822, 0.853, 2.938], [5.717, 7.269, 3.173], [7.737, 10.194, 8.677], [4.596, 9.319, 3.457], [3.388, 8.95, 5.65], [9.481, 8.206, 8.434], [10.1, 5.239, 1.979], [7.559, 5.344, 2.735], [9.909, 1.076, 4.943], [8.871, 10.421, 6.486], [1.498, 8.83, 4.129], [0.729, 7.891, 2.097], [1.697, 0.137, 6.56], [2.114, 3.799, 8.276], [5.319, 5.824, 9.456], [7.919, 8.887, 10.584], [1.3, 2.577, 3.976], [7.2, 7.069, 8.806], [8.873, 2.744, 10.815], [2.309, 0.675, 9.181], [2.943, 7.971, 9.786], [4.895, 3.438, 10.64], [6.463, 0.929, 6.915], [3.68, 2.38, 3.788], [6.856, 9.276, 2.617], [3.339, 2.071, 7.184], [0.406, 2.244, 9.851], [4.744, 0.392, 5.384], [4.019, 10.394, 7.707], [1.607, 5.705, 1.832], [5.264, 5.593, 1.214], [9.786, 4.192, 8.762], [4.077, 9.806, 10.744], [0.505, 4.666, 0.052], [9.611, 5.196, 4.578], [5.206, 4.777, 3.757], [5.313, 8.234, 9.502]], "Si": [[10.649, 7.429, 7.617], [7.172, 0.015, 2.922], [9.644, 2.733, 9.394], [4.588, 9.816, 6.304], [5.928, 5.716, 2.713], [2.776, 0.613, 7.65], [2.498, 5.722, 5.973], [4.607, 5.032, 10.676], [9.033, 4.813, 3.118], [0.903, 0.632, 9.943], [8.46, 7.685, 9.619]]}}, "run_times": ["melt and quench on the learned potential PET-MAD-S 1.6 (with VASP's single points, to correct its pressure), 6 runs (98 to 101 atoms): 7,372 to 8,475 s each on 4 vCPUs (AMD EPYC).", "r²SCAN+rVV10 relaxation in VASP, 6 runs (98 to 101 atoms): 328 to 678 s each on 16 vCPUs (AMD EPYC).", "r²SCAN response to a field in VASP, 4 runs (98 atoms): 996 to 1,457 s each on 16 vCPUs (AMD EPYC).", "r²SCAN response to a field in VASP (again, by damped steps, as the Born charges had missed their sum rule), 3 runs (98 atoms): 1,335 to 1,752 s each on 16 vCPUs (AMD EPYC).", "r²SCAN+rVV10 force constants in VASP, 4 runs (98 atoms): 463 to 591 s each on 16 vCPUs (AMD EPYC).", "r²SCAN+rVV10 elastic constants in VASP, 6 runs (98 to 101 atoms): 718 to 1,307 s each on 16 vCPUs (AMD EPYC, Intel Xeon).", "HSE06 levels in VASP, 4 runs (98 atoms): 105 to 244 s each on 16 vCPUs (AMD EPYC, Intel Xeon).", "r²SCAN optical spectrum in VASP, 4 runs (98 atoms): 514 to 914 s each on 16 vCPUs (AMD EPYC)."]}